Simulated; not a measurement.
{"formula": "CuGa0.233Rh0.767O2", "space_group": "R-3m", "property": "random alloy", "of": {"alloy": "CuGa1-xRhxO2", "x": 0.767}, "method": {"name": "r²SCAN on a special quasirandom cell of 120 atoms, at 0 K and without the entropy of mixing; the gap is HSE06's without spin–orbit coupling, self-consistent on one k-point, plus what a dense mesh adds in the end members, and with degenerate band edges averaged", "program": "The DFT code, and icet 4.0 for the arrangement", "known_error": "In our tests on 13 compounds of Ru, Rh or Os without moments, to which it gave under 2.3 eV, HSE06's gap was always wider than the measured one, by 0.35 eV on average; in 15 alloys, mostly of tetrahedral semiconductors, its bowing was 0.2 eV off on average."}, "notes": ["The distances are means over each shared site's 6 nearest atoms.", "The formation energy is relative to fcc Cu, fcc Rh, α-Ga and O₂ molecules.", "r²SCAN binds monovalent Cu in oxides too weakly against divalent Cu and the metal, by about 0.1 eV for each Cu atom in our test against measurement. So it makes Cu₂O unstable against CuO and Cu, though the real one is stable.", "Coordinates of k are in the reciprocal axes of the conventional cell."], "structure": {"cell": {"a": 3.06, "c": 17.035}, "sites": [["Cu", "3a", 0, 0, 0], [{"Ga": 0.233, "Rh": 0.767}, "3b", 0, 0, 0.5], ["O", "6c", 0, 0, 0.1074]], "relaxed_in": "r²SCAN", "starting_structure": "one between the relaxed CuGaO2 and CuRhO2, both begun in the structure of CuGaO2, which is a calculated one from the Materials Project"}, "values": {"band_gap_eV": 2.56, "band_gap_with_spin_orbit_eV": 2.56, "gap_type": "indirect", "valence_top_at": "near k = (0.27, 0.37, 1)", "conduction_bottom_at": "near k = (0, 0.32, 0.95)", "bowing_at_this_x_eV": 1.45, "end_members_gaps_in_this_structure_eV": {"CuGaO2": 2.44, "CuRhO2": 2.25}, "mixing_energy_meV_per_atom": -6.9, "interaction_parameter_eV_per_shared_site": -0.153, "formation_energy_eV_per_atom": -0.973, "density_g_per_cm3": 6.88, "volume_Å3_per_atom": 11.51, "volume_above_vegards_law_percent": 0.1, "mean_nearest_neighbour_distances_Å": {"Ga–O": 2.0, "Rh–O": 2.05}}, "ground_state": {"method": "r²SCAN", "program": "dft", "energy_above_hull_meV_per_atom": 0}, "notes_on_the_results": {"notes": ["The bowing is of the gap from near k = (0.27, 0.37, 1) to near k = (0, 0.32, 0.95), which is 4.69 eV in CuGaO2 and 2.25 in CuRhO2.", "The structure is the supercell's average, in CuGaO2's symmetry, and the atoms lie up to 0.08 Å from its sites. A learned potential took the relaxation's first steps, and DFT finished it."]}, "run_times": {"this_property": ["The learned potential PET-MAD, first guess at the structure, which DFT may not use, 2 runs (4 atoms): 8 to 10 s each on 4 vCPUs (AMD EPYC).", "r²SCAN single point, 2 runs (4 atoms): 4 s (256 k-points, spin-polarised) and 4 s (1,323 k-points) on 4 vCPUs (AMD EPYC).", "r²SCAN relaxation (4 atoms, 256 k-points, 5 steps): 4 s on 4 vCPUs (AMD EPYC).", "r²SCAN single point with band energies, 2 runs (4 atoms, 256 k-points): 3 s (bands at 25 k-points) and 4 s (bands at 155 k-points) on 4 vCPUs (AMD EPYC).", "r²SCAN single point, 7 runs: from 5 s (4 atoms, 200 k-points, light settings) to 12 s (4 atoms, 256 k-points, spin-polarised) on 4 vCPUs (Intel Xeon), summing to 57 s.", "r²SCAN relaxation (4 atoms, 256 k-points, 4 steps): 7 s on 4 vCPUs (Intel Xeon).", "r²SCAN relaxation (120 atoms, 2×2×2 k-mesh, 4 steps): 2.2 min on 16 vCPUs (Intel Xeon).", "r²SCAN single point with band energies, 5 runs (4 atoms): from 5 s (30 k-points, bands at 7 k-points) to 10 s (256 k-points, bands at 152 k-points) on 4 vCPUs (Intel Xeon), summing to 36 s.", "r²SCAN single point with band energies (120 atoms, 1 k-point, bands at 24 k-points): 3.6 min on 16 vCPUs (Intel Xeon).", "The learned potential PET-MAD, relaxations of the shaken end members, with the choice of their supercell (120 atoms): 90 s on 4 vCPUs (AMD EPYC).", "HSE06 single point with band energies, 4 runs (4 atoms, bands at 7 k-points): from 10 s (30 k-points) to 26 s (432 k-points) on 16 vCPUs (Intel Xeon), summing to 75 s.", "icet and the learned potential PET-MAD, search for a special quasirandom structure, and its relaxation to start DFT from (120 atoms): 35 s on 4 vCPUs (AMD EPYC).", "r²SCAN+SOC single point with band energies, 2 runs (4 atoms, 30 k-points, bands at 7 k-points): 9 to 12 s each on 4 vCPUs (Intel Xeon).", "HSE06 single point with unfolded bands (120 atoms, 1 k-point, bands at 5 k-points): 2.1 h on 16 vCPUs (Intel Xeon).", "Together these used 35 vCPU-hours.", "Its runs, timed or not, include those on its pure end members."]}}